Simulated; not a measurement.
{"formula": "Cu4SiP8", "space_group": "I4_1/a", "property": "surface energy and band edges", "of": {"face": "(1 0 0)", "termination": "P, with Cu at 0.31 Å beneath it as cut"}, "method": {"name": "r²SCAN on a slab, with HSE06 for the band edges that are marked so", "program": "dft", "known_error": "In our tests on ten faces, ionisation energies were on average 0.4 eV off in HSE06 and 0.8 in r²SCAN, and up to 1.1 and 1.7 too low (MgO), and seven faces' affinities 0.3 and 0.4 eV off on average, and up to 0.9 and 1.2; the surface energy is untested."}, "notes": ["The band edges are the crystal's own, and leave out the face's states in the gap.", "The cut breaks 11.5 Cu–P (2.26 to 2.58 Å) and 5.8 P–P (2.22 Å) bonds per nm², besides 2.9 Cu–Cu (2.47 Å) contacts, for the two new faces together.", "The slab is bare and stoichiometric. A learned potential (PET-OMat) chose its cut and starting positions, from which r²SCAN relaxed it, with its middle held. A reconstruction may have been missed.", "The remaining notes are on the crystal's structure and ground state.", "The gap in r²SCAN is typically 20 to 30% too narrow, by our tests."], "caution": "Some of these results are doubtful; see the notes after them.", "structure": {"origin_choice": 2, "cell": {"a": 12.182, "c": 5.7}, "sites": [["Cu", "16f", 0.0121, 0.0481, 0.6893], ["Si", "4a", 0, 0.25, 0.125], ["P", "16f", 0.0886, 0.1356, 0.3715], ["P", "16f", 0.1536, 0.4776, 0.1041]], "relaxed_in": "r²SCAN", "starting_structure": "a calculated one from the Materials Project", "slab": {"atoms": 78, "thickness_A": 18.3, "surface_cell": {"a": 5.7, "b": 12.18, "gamma": 90.0}}}, "values": {"surface_energy_J_per_m2": 0.82, "ionisation_energy_eV": 5.1, "electron_affinity_eV": 3.69, "ionisation_energy_hse06_eV": 5.33, "electron_affinity_hse06_eV": 3.41, "gap_at_face_eV": 0.46, "filled_surface_states_above_valence_top_eV": 0.26, "empty_surface_states_below_conduction_bottom_eV": 0.7, "tensile_surface_stress_averaged_over_directions_N_per_m": 0.3, "outer_atoms_move_out_from_slab_middle_A": {"P": -0.4}}, "ground_state": {"method": "r²SCAN", "program": "dft", "energy_above_hull_meV_per_atom": 8, "magnetic_order": "none"}, "notes_on_the_results": {"notes": ["Relaxing forms new Cu–P bonds of 2.29 Å in place of severed ones.", "It moves Cu atoms by up to 1.1 Å, so the values are of a face that has rearranged, and may no longer end as it was cut."]}, "run_times": {"this_property": ["The learned potential PET-OMat, first guess at the structure, which DFT may not use (26 atoms): 8 s on 4 vCPUs (AMD EPYC).", "The learned potential PET-OMat, screening and relaxations of candidate slabs, 5 runs: from 88 s (at most 128 atoms, 1 face) to 9.6 min (at most 128 atoms, 12 faces) on 16 vCPUs, summing to 22 min.", "r²SCAN relaxation in a fixed cell, 8 runs (cell with vacuum): from 24 s (52 atoms, 6 k-points, 7 steps) to 2.3 min (78 atoms, 16 k-points, 8 steps) on 16 vCPUs (AMD EPYC), summing to 7.9 min.", "r²SCAN single point, 11 runs: from 14 s (26 atoms, 90 k-points) to 2.1 min (78 atoms, 60 k-points, cell with vacuum) on 16 vCPUs (AMD EPYC), summing to 9.6 min.", "r²SCAN single point (26 atoms, 80 k-points): 53 s on 4 vCPUs (AMD EPYC).", "r²SCAN single point with band energies, 3 runs (78 atoms, cell with vacuum): from 68 s (15 k-points, bands at 18 k-points) to 3.1 min (60 k-points, bands at 22 k-points) on 16 vCPUs, summing to 6.8 min.", "r²SCAN single point with band energies, 2 runs (26 atoms, bands at 1 k-point): 15 s (45 k-points) and 16 s (24 k-points) on 4 vCPUs (AMD EPYC).", "HSE06 single point with band energies (26 atoms, 45 k-points, bands at 4 k-points): 59 s on 16 vCPUs (AMD EPYC).", "HSE06 single point, 2 runs (52 atoms, cell with vacuum): 2.1 min (6 k-points) and 3.2 min (12 k-points) on 16 vCPUs (AMD EPYC).", "Together these used 14 vCPU-hours.", "These runs were for 3 cuts of its faces together."]}}